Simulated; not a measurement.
{"formula": "Ca3(PO4)2", "space_group": "R-3m", "property": "refractive index and optical absorption", "method": {"name": "r²SCAN by independent particles, moved to HSE06's gap, without excitons, local fields, phonons or spin–orbit coupling", "program": "dft", "known_error": "In our tests on 54 crystals with direct gaps over 1.2 eV, it missed the refractive index measured below the gap by 3% on average, while Abbe numbers were about a quarter too high, and absorption near the edge was often only half the measured."}, "notes": ["The onsets share the error of HSE06's gap. In our tests on 19 crystals other than halides to which it gave over 6 eV, HSE06 missed the measured gap, mostly an edge of absorption, by 0.65 eV on average, and was usually too narrow.", "Coordinates of k are in the reciprocal axes of the conventional cell.", "The remaining notes are on the crystal's structure and ground state.", "The measured crystal that matches it was made under high pressure, and may be only metastable at normal pressure.", "A real form can lie above another if it is made at high pressure or temperature. DFT can also misrank two forms, as r²SCAN puts rutile above anatase, and hcp Co above bcc.", "The gap in r²SCAN is typically 20 to 30% too narrow, by our tests."], "values": {"refractive_index_at_long_wavelengths": 1.72, "electronic_permittivity": 2.94, "refractive_index_at_589_nm": 1.73, "refractive_index_at_589_nm_by_polarisation": {"across c": 1.72, "along c": 1.74}, "birefringence_at_long_wavelengths": 0.016, "birefringence_at_589_nm": 0.016, "abbe_number": 71, "onset_of_direct_absorption_at_1_per_μm_eV": 7.75, "onset_above_band_gap_eV": 0.27, "onset_of_direct_absorption_at_10_per_μm_eV": 7.93, "direct_absorption_at_589_nm_per_μm": 0, "efficiency_of_an_ideal_solar_cell_0.5_μm_thick_by_direct_absorption_percent": 0.0}, "measured": ["The measured refractive index is 1.706, for light polarised along c, by the immersion method, on small synthetic crystals (Xie et al., European Journal of Mineralogy, 2003).", "The measured refractive index is 1.701, for light polarised in the basal plane, by the immersion method, on small synthetic crystals (Xie et al., European Journal of Mineralogy, 2003).", "An index that is measured with visible or near-infrared light lies above its long-wavelength limit, and the more so the nearer the light is to the gap.", "Measured on Ca3(PO4)2 (α, P21/c): size of the birefringence 0.003."], "structure": {"cell": {"a": 5.244, "c": 18.64}, "sites": [["Ca", "3a", 0, 0, 0], ["Ca", "6c", 0, 0, 0.2032], ["P", "6c", 0, 0, 0.4051], ["O", "6c", 0, 0, 0.3233], ["O", "18h", 0.1603, 0.8397, 0.567]], "relaxed_in": "r²SCAN", "starting_structure": "a measured one from the Crystallography Open Database"}, "ground_state": {"method": "r²SCAN", "program": "dft", "energy_above_hull_meV_per_atom": 15, "magnetic_order": "none"}, "notes_on_the_results": {"notes": ["Every transition is moved up by 1.19 eV, which makes the least direct gap 7.49 eV, as in HSE06. That is also its band gap, to within 0.02 eV.", "The transition across r²SCAN's least direct gap, at the zone-boundary point k = (0, 0, 1.5), is forbidden or nearly so: its Kane energy 2|p|²/m is under 0.01 eV. The first transition at that point whose mean Kane energy is 1 eV or more lies 0.33 eV higher.", "Some polarisation reaches 1 per μm at 7.71 eV, and at 7.81 eV all of them do, a spread of 0.10 eV. By axis, it is first reached at 7.71 eV across c and 7.81 eV along c.", "Up to 14 eV, the mean ε₂, smoothed, has peaks of 3.5 at 9.7 eV, 3.5 at 11.0 eV and 3.2 at 12.5 eV.", "The remaining notes are on the crystal's structure and ground state.", "The crystal lies 15 meV per atom above another structure of this formula, one from the Materials Project in space group R3."]}, "run_times": {"this_property": ["HSE06 single point with band energies (13 atoms, 36 k-points, bands at 1 k-point): 9 s on 16 vCPUs (AMD EPYC).", "r²SCAN single point with independent-particle optics, 2 runs (13 atoms, 128 k-points): 6 s (1 k-point for the optics, 40 empty bands) and 2.0 min (52 empty bands) on 4 vCPUs (AMD EPYC).", "Together these used 11 vCPU-minutes."]}}